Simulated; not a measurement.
{"formula": "La3ZnN", "space_group": "P4/mbm", "property": "optical response and colour of a metal", "method": {"name": "r²SCAN+rVV10", "program": "dft", "known_error": "In our tests on 21 metals, its reflectance near 633 nm missed the measured one by 4 percentage points in the median, but by 19 to 28 in copper, TiN and AuAl₂, and in an earlier test by 38 in VN."}, "notes": ["The spectrum is that of independent particles, without local fields or spin–orbit coupling. The free electrons' damping isn't calculated, but taken as 0.1 eV. The transitions between bands are smeared by 0.1 eV, and their lifetimes, which would smooth peaks and dips, are left out.", "A reflectance is a flat surface's at normal incidence, and the colour is that of its mirror reflection in daylight. They and ε are means over polarisations. The film is free-standing and has that mean ε, and the sunlight is AM1.5G. The sphere is far smaller than the wavelength, and a value for a range is a mean over photon energy.", "r²SCAN+rVV10 misplaces the f levels of La, so the transitions from or to them are unreliable.", "The lowest plasmon is taken as the first energy at which ε₁ rises through zero with an ε₂ under 2, or under 5 if that zero is sharp. The strongest peak of energy loss can lie far higher. Over 8 eV ε₁ often grazes zero, so the plasmon can be many eV wide, and another zero could have counted. Its energy hasn't been tested against measurement."], "caution": "The crystal's structure or ground state is in some doubt; see the notes after the results.", "structure": {"cell": {"a": 7.033, "c": 5.166}, "sites": [["La", "2a", 0, 0, 0], ["La", "4h", 0.1983, 0.6983, 0.5], ["Zn", "2d", 0, 0.5, 0], ["N", "2b", 0, 0, 0.5]], "relaxed_in": "r²SCAN+rVV10", "starting_structure": "a calculated one from the Alexandria database"}, "values": {"unscreened_plasma_energy_of_free_electrons_eV": 3.65, "least_unscreened_plasma_energy_over_polarisations_eV": 3.13, "polarisation_of_plasmon_and_onset": "along c", "lowest_plasmon_eV": 11.48, "interband_onset_eV": null, "reflectance_percent": {"450 nm": 52, "550 nm": 53, "633 nm": 57, "650 nm": 57}, "permittivity_at_633_nm": {"ε1": -5.1, "ε2": 17}, "interband_ε2": {"0.5 eV": 43, "0.75 eV": 37, "1 eV": 27, "1.25 eV": 23, "1.5 eV": 20, "2 eV": 16, "3 eV": 6.3, "5 eV": 5.6}, "plasmonic_quality_−ε1/ε2_at_633_nm": 0.31, "colour_CIELAB": {"L*": 79, "a*": 1, "b*": 2, "C*": 3}, "sunlight_absorbed_by_an_opaque_piece_percent": 42, "daylight_through_a_10_nm_film_percent": 32, "width_of_hyperbolic_range_eV": 0.0, "absorption_of_a_small_sphere_in_water_um2_per_um3": {"400 to 700 nm": 27, "700 to 1350 nm": 6.6}, "mean_interband_ε2_from_800_to_2500_nm": 30}, "ground_state": {"method": "r²SCAN+rVV10", "program": "dft", "energy_above_hull_meV_per_atom": 38, "magnetic_order": "none"}, "notes_on_the_results": {"notes": ["The free electrons' plasma energy is 3.65 eV (3.1 across c and 4.5 along c). The plasmon is given for light polarised along c, where the crystal conducts best. That polarisation's ε₁ first rises through zero at 3.50 eV, but with an ε₂ of 4.3 that is too damped to count as a plasmon. With such a loss a zero counts only if its width is under a fifth of its energy, and this one's width is 1.27 eV. The lowest zero that is sharp, or has little loss, is the plasmon at 11.48 eV.", "Up to 8 eV, the mean ε₂ of the transitions between bands has a local peak of 7.9 at 4.3 eV. For light polarised along c, the ε₂ of the transitions between bands is already over 1 at 0.3 eV, the lowest energy that is looked at, so no onset is given. A clear window, in which it stays under 1 just above the plasmon, is looked for only where the plasmon lies under 5 eV.", "Between 0.5 and 5 eV, a small sphere of it in water absorbs with its most prominent peak at 3.24 eV, where its cross-section for each volume is 53 μm² per μm³ and ε is −1.6 + 4.8i for the polarisation that absorbs most. By 5 eV that cross-section has risen further, to 75. The sphere's plasmon needs ε₁ near −3.5 and a small ε₂.", "From 4.58 eV to 5.28 eV, ε₁ is negative for one polarisation and positive for another, and that is the widest of several such stretches. But to count as hyperbolic it has to be larger in size than ε₂ in both, and no such range is 0.05 eV wide. Within that stretch it comes nearest at 4.92 eV, where ε is −0.89 + 5.7i across c and 0.92 + 6.0i along c.", "The remaining notes are on the crystal's structure and ground state.", "The crystal lies 38 meV per atom above another structure of this formula, one from OQMD in space group Pnma."]}, "run_times": {"this_property": ["r²SCAN+rVV10 single point with independent-particle optics (10 atoms, 216 k-points, 195 bands, k·p interpolation between the k-points): 4.0 min on 4 vCPUs (Intel Xeon)."]}}